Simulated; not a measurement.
{"property": "adsorption energy", "adsorbate": "EtSH", "adsorbate_name": "ethanethiol", "adsorbate_formula": "C2H6S", "surface": "bare NiAl(110)", "series": ["Adsorption of H2S and the thiols, RSH, on bare NiAl(110), changing the group R", "Adsorption of ethyl compounds, EtX, on bare NiAl(110), changing the head group X", "Adsorption of EtSH on bare silicides and aluminides, changing the compound"], "definition": "The energy of the slab with one adsorbate, less those of the relaxed clean slab and the free adsorbate, so that a negative one means binding. It has no zero-point, thermal or spin–orbit term.", "method": "Plane-wave PAW DFT, with a dipole correction and Gaussian smearing of 0.2 eV, extrapolated to none. r²SCAN+rVV10 relaxed the slabs at a cutoff of 570 eV with a shifted 2×2 mesh, and their energies are single points with a Γ-centred 3×3 mesh. rev-vdW-DF2 and vdW-DF2 each relaxed the lowest structure and its references again, with no search of its own (so a looser form may be lower in it) and with the slab scaled to its own lattice, at 510 eV (570 for vdW-DF2). The free adsorbate is in a box, at Γ with 0.01 eV of smearing, relaxed from a conformer that the learned potential OrbMol chose. The DFT code's cutoffs are the middle of a smooth edge, and its single points have its search for lower electronic states. The slab's runs have no spin.", "slab": "The slab was cut from the bulk crystal, with 4 atomic layers. The lowest 2 are held at the bulk's places. Its cell has 32 Ni and 32 Al, and one adsorbate on one side, which is 1.08 per nm².", "search": "The learned potential PET-MAD with D3 and another learned potential proposed poses from 240 starts and 48 further moves. DFT took a few steps in 10 trials, and went on to relax 4. The search was for the whole molecule, and didn't look for its reactions, whose products may lie much lower. Starts were put in contact, so a barrier may lie between the gas and a structure here.", "known_errors": "Against 16 measured energies of NH₃ and small organic molecules on Cu, Ag, Au and Pt, r²SCAN+rVV10 failed our check. It missed them by 0.22 eV on average (31% of their mean), always binding too strongly, and changes between like cases by 0.22 eV (42%). The other methods' errors in the energies were 11% in rev-vdW-DF2, 34% in vdW-DF2 and 55% in RPBE (4 cases). Against the RPA on its own structures, on Cu, Ru, Mo and TiN, r²SCAN+rVV10 bound molecules more strongly by 0.42 eV on average (44%, in 38 cases), and atoms and radicals by 0.45 eV (12%, in 17). rev-vdW-DF2 did so by 21% and 13%. In 70 random cases, two searches that were at least as thorough as this one differed by over 0.05 eV in five (by up to 1.2 eV, or about 50%), and in a sixth only one of them found a minimum with the molecule whole. So a lower structure is missed in a few per cent or more. In 25 cases, 1.3 to 2 times the area moved the energy by 0.02 eV on average (1%), and 0.19 at most. On ten metallic faces two more held layers moved CO's and O's energies by 0.06 eV on average (2%), and by 0.13 at most.", "adsorption_energy_eV": {"r²SCAN+rVV10": -0.82, "rev-vdW-DF2": -0.71, "vdW-DF2": -0.31}, "agreement": "The 3 functionals agree on the sign. They span 0.51 eV, or 62% of r²SCAN+rVV10's value.", "log10_of_the_desorption_rate_per_s": {"about": "Only an estimate, which takes the binding energy for the barrier. Its prefactor of 1e16 per second is assumed, and could be off by two or three powers of ten. Each 0.1 eV of error in the energy is about another, and r²SCAN+rVV10 mostly binds too strongly, so the true rate is probably higher, and may lie outside the range. A reaction may come first.", "150 °C": {"r²SCAN+rVV10": 6, "range_over_the_functionals": [6, 12]}, "300 °C": {"r²SCAN+rVV10": 9, "range_over_the_functionals": [9, 13]}}, "in_r²SCAN+rVV10": {"geometry": {"about": "A bond here is a distance within 0.4 Å of the sum of two covalent radii, or 0.3 Å with H.", "binding": "Its S is bonded to 1 Ni of the surface.", "bonds_to_the_surface": {"adsorbate S (which had bonds to 1 C and 1 H) to surface Ni": {"ang": [2.23], "bond_index_ICOBI": [0.3]}}, "height_of_its_lowest_S_over_the_outermost_Al_and_Ni_ang": 2.36, "its_most_changed_bonds_free_and_adsorbed_ang": {"S–C": [[1.822, 1.833]]}, "angles_free_and_adsorbed_deg": {"at its bonded S": [[96.6], [96.3]]}, "largest_move_in_the_slab_but_for_H_ang": {"Ni": 0.24}, "shortest_distance_to_its_periodic_images_ang": 7.57}, "parts_of_the_energy_eV": {"straining_the_slab": 0.23, "straining_the_adsorbate": 0.01, "joining_the_two_in_those_shapes": -1.06}, "rVV10's_term_within_the_whole_eV": -0.28, "bader_charges_e": {"net_on_the_adsorbate's_atoms": 0.05, "at_its_closest_bonds_before_and_after": {"adsorbate S (which had bonds to 1 C and 1 H)": [0.0, -0.01], "surface Ni": [-1.81, -1.26]}}, "dipole_of_the_free_adsorbate_debye": 1.72, "work_function_clean_and_covered_eV": [4.87, 3.79], "d_band_centre_of_the_clean_site_from_the_fermi_level_eV": {"Ni": -1.65}, "other_relaxed_structures": [{"binding": "Its S is bonded to 1 Al of the surface.", "closest_bonds": ["adsorbate S (which had bonds to 1 C and 1 H) to surface Al, 2.56 Å"], "energy_from_the_same_zero_eV": -0.73}], "structure": {"about": "In Å, from the slab's nearest atom, with z along the outward normal.", "cell_ang": [[11.43, 0.0, 0.0], [-5.715, 8.082, 0.0], [0.0, 0.0, 27.0]], "adsorbate": ["C -1.03 -0.67 4.62", "C -1.19 -0.77 3.12", "S 0.14 0.12 2.22", "H -1.85 -1.19 5.11", "H -0.10 -1.13 4.95", "H -1.03 0.37 4.95", "H -1.19 -1.81 2.77", "H -2.10 -0.30 2.76", "H 1.16 -0.67 2.64"], "nearest_atoms_of_the_slab": ["Ni 0.00 0.00 0.00", "Al -1.47 -2.03 -0.12", "Al 1.46 -2.03 -0.10", "Ni -2.90 0.02 -0.24", "Al 1.46 2.07 -0.10", "Al -1.48 2.06 -0.09", "Ni 2.89 0.03 -0.25", "Ni -0.01 -4.01 -0.24", "Al -4.30 -2.01 -0.04", "Ni -2.86 -4.02 -0.24"]}}, "as_the_other_functionals_relaxed_it": {"rev-vdW-DF2": {"lattice_longer_by_percent": 0.8, "bond_from_its_S_to_Ni_ang": 2.27}, "vdW-DF2": {"lattice_longer_by_percent": 2.8, "bond_from_its_S_to_Ni_ang": 2.48}}, "orbital_levels_from_the_vacuum_eV": {"about": "An empty level within 1.2 eV of the vacuum is left out.", "r²SCAN+rVV10": {"free_adsorbate": {"highest_filled": -5.78}}}, "runs_below": "They are those on the slab with its adsorbate, and any that ran out of memory. The references' had like inputs, and are left out with their warnings. The first steps were stopped after six on purpose, which the DFT code can call a failure.", "run_times": ["relaxations with a learned potential, and not DFT (73 atoms): 22 s on one shared H100.", "search for poses with the learned potential PET-MAD-S 1.6.0 and D3 (73 atoms): 716 s on 16 vCPUs (AMD EPYC).", "r²SCAN+rVV10 first steps from several poses in the DFT code, 3 runs (73 atoms): 911 to 1,361 s each on 8 vCPUs (AMD EPYC, Intel Xeon).", "r²SCAN+rVV10 relaxation, 3 runs (73 atoms): 76 to 200 s each on 8 vCPUs (Intel Xeon).", "r²SCAN+rVV10 single point, 4 runs (73 atoms): 251 to 444 s each on 8 vCPUs (AMD EPYC, Intel Xeon).", "rev-vdW-DF2 relaxation (73 atoms): 318 s on 8 vCPUs (Intel Xeon).", "rev-vdW-DF2 single point (73 atoms): 109 s on 8 vCPUs (AMD EPYC).", "vdW-DF2 relaxation (73 atoms): 336 s on 8 vCPUs (AMD EPYC).", "vdW-DF2 single point (73 atoms): 96 s on 8 vCPUs (Intel Xeon)."]}